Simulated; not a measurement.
{"formula": "Cs2GeF6", "space_group": "Fm-3m", "property": "electronic permittivity and Born charges", "method": {"name": "HSE06 perturbation theory, with the ions held, on the structure from r²SCAN", "program": "our DFT code", "known_error": "In our tests of HSE06 on 19 crystals without moments, the electronic permittivity was typically 2% from the measured one, and at worst 35% too low."}, "notes": ["The indices and the reflectance, at normal incidence, hold well below the gap and above the vibrations, and the polarisability is by Clausius and Mossotti's relation.", "Tensors have x along a and y in the plane of a and b, and a Born tensor is that of the atom at its site's listed position, with a row for each direction of the field.", "The structure's stability wasn't tested in HSE06.", "The remaining notes are on the crystal's structure and ground state.", "The gap of a halide in r²SCAN is typically 25 to 35% too narrow, by our tests."], "structure": {"cell": {"a": 8.977}, "sites": [["Cs", "8c", 0.25, 0.25, 0.25], ["Ge", "4a", 0, 0, 0], ["F", "24e", 0.2013, 0, 0]], "relaxed_in": "r²SCAN", "starting_structure": "a measured one from the Crystallography Open Database"}, "values": {"electronic_permittivity": 1.98, "refractive_index": 1.41, "principal_refractive_indices": [1.409, 1.409, 1.409], "birefringence": 0.0, "reflectance_below_the_gap": 0.029, "electronic_polarisability_Å3_per_formula_unit": 10.7, "electronic_permittivity_tensor": [[1.98, 0, 0], [0, 1.98, 0], [0, 0, 1.98]], "born_charges_e": [{"site": "Cs", "mean": 1.3}, {"site": "Ge", "mean": 3.31}, {"site": "F", "mean": -0.99, "tensor": [[-1.2, 0, 0], [0, -0.88, 0], [0, 0, -0.88]]}]}, "ground_state": {"method": "r²SCAN", "program": "our DFT code", "energy_above_hull_meV_per_atom": 0, "magnetic_order": "none"}, "repeats": [{"of": "the electrons' response", "report": ["VASP calculated the response to a field from finite fields in HSE06, on the structure from r²SCAN.", "Electronic permittivity ε∞, with the ions held: 1.98. Well below the gap and above the vibrations, the mean gives a refractive index of 1.407.", "Born charges in e, as means over directions: Cs +1.30, Ge +3.33, F −0.99 (principal values −1.21, −0.88 and −0.88).", "VASP's response to a field is on a fixed k-mesh, and unlike our DFT code's has no test of its own error. We set its finite fields up to 2.5 times as strong as those from which VASP warns of tunnelling."]}], "run_times": {"this_property": ["Our DFT code, HSE06 single point (9 atoms, 16 k-points): 6 s on 16 vCPUs (AMD EPYC).", "Our DFT code, HSE06 DFPT permittivity and Born charges with their ground state (9 atoms, 16 k-points, further k-points of its own for the field's response): 20 s on 16 vCPUs (AMD EPYC).", "Together these used 6.9 vCPU-minutes."]}}